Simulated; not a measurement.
{"material": "amorphous SiO₂/largely crystalline HfO₂ with an oxide layer of 75% Sm and 25% Ga", "family": "dipole layers between amorphous silica and largely crystalline hafnia", "design": {"dopant": "Sm", "codopant": "Ga", "share": 25}, "added_cations_1e14_per_cm2": {"Ga": 1.81, "Sm": 5.44}, "method": "Learned potentials made this structure. NEP89 quenched the two films, and PET-MAD relaxed them, and then, with every mass set to 25 u, melted the middle of the stack at 5000 K, held it at 3200 K for 4.5 ps, cooled it to 1400 K in 9 ps and then to 100 K, and relaxed it. r²SCAN in our DFT code at 500 eV (PAW, Γ point, dipole correction) then relaxed it for up to 12 steps, towards 0.12 eV/Å. Atoms tagged 0 stayed where the potentials put them, and those tagged 2 moved as one body. The undoped stacks' and crystalline oxides' values were calculated beforehand in our DFT code, with the same PAW files. A threshold shift is the vacuum step of a blank, which is the same stack with a layer of HfO₂, less this stack's. The learned potential is poor for open 4f shells, so it melted Y in place of Sm, and only the DFT relaxation tells the two apart. There Sm is trivalent, with its 4f electrons held in the core, so their levels are left out of the gap.", "check_against_measurements": "This method missed its check: for six elements, differences between mean shifts were 0.32 V off, where 0.25 was allowed and predicting no change gives 0.44. That supports a large change's direction, and not its size. The other quantities are unchecked. No measured shift was compared for Ga. No measured shift was compared for Sm.", "limits": "There is no silicon channel, gate metal or fixed charge, and the layer was put at the interface by hand. The potentials have no explicit long-range electrostatics. PET-MAD's energies favour large dipoles more than r²SCAN's do, so it probably exaggerates differences between layers. The slab's free faces can set its gap. The melt's height is fixed by an assumed volume for each oxide, which the added thickness mostly repeats.", "note": "This is one small glass. Its step scatters from glass to glass by 0.6 to 1.2 V, depending on the layer, so only the mean of many is a prediction. A state's shares are as our DFT code divides it among the atoms, and another division would give other shares.", "caution": "Some of these results are doubtful; see the notes after them.", "zero_of_the_shifts": "The blank only adds HfO₂ to HfO₂, which should shift nothing, yet its vacuum step lies 0.26 ± 0.05 V from that of the stack with no layer, for an unknown cause. So the zero of these shifts is unsure by about that much, and those from the blank were mostly more negative than the measured ones.", "threshold_shift_of_all_cells_V": {"mean": -0.354, "standard_error": 0.072, "cells": 126, "mean_from_the_stack_with_no_layer": -0.102}, "r2SCAN": {"vacuum_step_hafnia_less_silica_eV": -1.212, "slab_gap_eV": 4.368, "highest_filled_state_shares": {"O": 0.95, "Si": 0.02, "Hf": 0.01, "Sm": 0.02, "Ga": 0.01}, "lowest_empty_state_shares": {"O": 0.56, "Si": 0.02, "Hf": 0.3, "Sm": 0.09, "Ga": 0.03}, "threshold_shift_V": -0.643, "largest_force_left_eV_per_angstrom": 0.098, "dopants": {"Ga": {"effective_coordination_number": 3.91, "oxygen_bond_angstrom": 1.856, "share_of_its_oxygens_on_Si": 0.57, "share_of_its_oxygens_on_Hf": 0.29}, "Sm": {"effective_coordination_number": 5.17, "oxygen_bond_angstrom": 2.332, "share_of_its_oxygens_on_Si": 0.39, "share_of_its_oxygens_on_Hf": 0.48}}, "Si_O_Si_bridges": 42, "oxygens_on_one_Si": 12, "O_O_bonds": 0}, "structure_from_the_learned_potentials": {"cell_angstrom": [10.5, 10.5, 29.0], "elements": "O O O O O O O O O O Si O O Si O Si O Si Si Si O O Si O Si Si O O O O O O O O O Si Si Si Si O O O O Si Si Si Si O O O O O O Si O Si Si Si O Si Si O O O Si O O O O O O O Hf O O Hf O O O Hf Hf O Hf O Hf Hf Hf Hf O Hf O O Hf O O O Hf Hf Hf O O O O O O O O O O O O Hf Hf O Hf Hf O O O Hf O O Hf O O O O O Hf O O O O O O Hf O O Hf O O O O Hf Sm O Sm Ga O Sm O Sm Sm O O O Sm O O O O O O Ga", "tags": "00000010100110011001011100111000000101111111001101010010101110101011111111121122221111221121212211222221111222121122121111112121212212212211222211111111111111111111", "positions_angstrom": [[5.554, 1.892, 6.194], [6.562, 4.452, 5.686], [10.26, 9.547, 7.631], [0.335, 1.472, 8.75], [4.855, 10.169, 7.558], [3.696, 0.195, 5.218], [8.592, 5.052, 12.177], [0.95, 10.071, 5.304], [0.861, 8.334, 12.342], [6.982, 8.707, 7.659], [5.445, 3.518, 6.488], [3.523, 7.758, 13.438], [4.478, 1.071, 11.595], [2.313, 3.588, 6.122], [0.058, 5.784, 7.897], [3.54, 7.059, 9.506], [4.011, 5.951, 10.609], [0.138, 5.9, 6.282], [1.889, 1.726, 8.354], [5.133, 7.908, 13.39], [4.656, 7.613, 8.463], [0.379, 7.101, 10.2], [1.276, 8.433, 10.815], [7.719, 3.76, 9.938], [2.177, 0.62, 5.678], [10.296, 10.442, 8.96], [5.914, 4.355, 11.823], [1.812, 0.947, 12.18], [7.629, 2.716, 12.6], [8.821, 9.131, 5.601], [3.919, 3.954, 6.03], [5.776, 3.847, 8.078], [0.394, 7.495, 5.932], [2.238, 0.575, 7.286], [6.264, 9.827, 5.418], [5.566, 10.294, 11.421], [7.304, 8.705, 6.046], [2.98, 1.678, 11.296], [0.938, 5.871, 9.237], [7.011, 4.198, 14.804], [8.813, 10.43, 9.597], [6.43, 5.924, 9.874], [5.336, 9.403, 12.74], [1.427, 4.144, 11.773], [7.601, 5.665, 6.128], [6.919, 4.729, 8.882], [8.519, 10.256, 11.204], [5.851, 7.498, 14.763], [7.612, 5.646, 7.75], [2.398, 6.282, 8.668], [9.173, 5.46, 5.681], [9.676, 0.665, 11.894], [2.057, 3.175, 7.669], [10.387, 9.056, 6.088], [0.812, 9.736, 10.001], [5.102, 0.3, 6.074], [5.507, 5.815, 11.195], [5.566, 8.991, 8.424], [2.828, 8.234, 10.37], [0.328, 1.434, 12.695], [7.549, 3.946, 11.579], [7.103, 7.134, 5.591], [5.838, 6.951, 12.243], [1.957, 2.213, 5.255], [0.532, 5.505, 16.119], [1.336, 4.87, 5.772], [5.515, 9.51, 9.979], [8.269, 9.327, 16.228], [2.828, 3.275, 11.705], [0.98, 4.597, 10.253], [2.783, 1.585, 9.691], [7.053, 0.404, 11.471], [4.902, 3.227, 18.346], [1.637, 9.369, 15.982], [8.495, 7.147, 19.801], [1.396, 7.311, 22.25], [5.109, 9.785, 16.919], [8.385, 4.6, 19.861], [8.396, 5.945, 23.726], [10.147, 4.646, 23.355], [4.899, 2.062, 22.253], [4.899, 5.942, 23.722], [10.25, 5.504, 19.646], [8.158, 1.836, 20.035], [1.471, 2.901, 18.355], [8.439, 8.252, 18.022], [6.645, 9.895, 23.352], [6.649, 4.649, 23.353], [1.379, 4.454, 19.98], [6.512, 0.604, 19.772], [6.645, 8.422, 21.96], [6.521, 7.075, 17.863], [1.396, 2.06, 22.254], [3.067, 4.167, 18.279], [1.395, 8.751, 23.775], [8.394, 0.693, 23.729], [4.783, 8.38, 18.41], [6.89, 0.293, 16.503], [10.144, 9.896, 23.353], [3.147, 3.172, 21.969], [10.147, 3.172, 21.967], [8.393, 8.752, 23.772], [4.9, 3.502, 23.779], [2.798, 9.423, 18.445], [1.391, 6.999, 19.963], [4.936, 7.127, 20.089], [4.982, 4.645, 19.806], [4.893, 0.693, 23.725], [10.147, 8.422, 21.963], [3.146, 8.423, 21.963], [8.619, 1.605, 16.836], [8.396, 7.31, 22.248], [3.068, 5.702, 19.655], [10.302, 8.94, 17.948], [4.896, 7.311, 22.248], [3.148, 4.646, 23.355], [1.211, 1.407, 17.036], [1.397, 5.941, 23.723], [9.765, 5.312, 15.162], [6.7, 5.753, 19.586], [1.539, 6.682, 15.547], [6.303, 1.118, 14.899], [1.554, 8.06, 17.457], [3.36, 6.959, 17.933], [8.397, 3.503, 23.779], [7.341, 9.68, 18.676], [10.144, 5.893, 21.767], [6.375, 1.705, 18.038], [8.397, 2.06, 22.255], [4.861, 1.869, 20.15], [1.396, 3.5, 23.782], [3.139, 0.644, 21.768], [6.759, 4.343, 17.966], [3.146, 5.895, 21.769], [10.142, 0.644, 21.77], [3.204, 0.507, 19.672], [4.896, 8.75, 23.776], [6.644, 0.644, 21.769], [8.259, 2.967, 18.397], [4.915, 9.801, 19.852], [1.393, 0.692, 23.727], [6.648, 5.894, 21.765], [6.649, 3.173, 21.966], [3.145, 9.898, 23.353], [5.899, 5.633, 15.895], [4.779, 3.722, 16.391], [5.569, 2.805, 13.903], [3.114, 3.736, 15.526], [1.425, 4.12, 16.228], [10.236, 0.161, 16.141], [8.568, 8.721, 11.686], [3.163, 0.44, 16.192], [8.975, 3.53, 14.173], [0.291, 3.082, 12.356], [10.398, 1.426, 14.251], [3.529, 1.65, 18.025], [9.632, 7.028, 12.282], [3.416, 2.102, 14.748], [0.154, 6.243, 17.588], [1.596, 1.717, 19.998], [10.115, 3.704, 18.257], [1.41, 5.443, 12.75], [3.832, 5.102, 14.492], [2.568, 6.354, 13.962]]}, "structure_after_r2SCAN": {"cell_angstrom": [10.5, 10.5, 29.0], "elements": "O O O O O O O O O O Si O O Si O Si O Si Si Si O O Si O Si Si O O O O O O O O O Si Si Si Si O O O O Si Si Si Si O O O O O O Si O Si Si Si O Si Si O O O Si O O O O O O O Hf O O Hf O O O Hf Hf O Hf O Hf Hf Hf Hf O Hf O O Hf O O O Hf Hf Hf O O O O O O O O O O O O Hf Hf O Hf Hf O O O Hf O O Hf O O O O O Hf O O O O O O Hf O O Hf O O O O Hf Sm O Sm Ga O Sm O Sm Sm O O O Sm O O O O O O Ga", "tags": "00000010100110011001011100111000000101111111001101010010101110101011111111121122221111221121212211222221111222121122121111112121212212212211222211111111111111111111", "positions_angstrom": [[5.554, 1.892, 6.194], [6.562, 4.452, 5.686], [10.26, 9.547, 7.631], [0.335, 1.472, 8.75], [4.855, 10.169, 7.558], [3.696, 0.195, 5.218], [8.712, 5.165, 12.028], [0.95, 10.071, 5.304], [0.996, 8.33, 12.353], [6.982, 8.707, 7.659], [5.445, 3.518, 6.488], [3.649, 8.001, 13.242], [4.588, 1.23, 11.501], [2.313, 3.588, 6.122], [0.058, 5.784, 7.897], [3.545, 7.078, 9.507], [4.055, 6.023, 10.654], [0.138, 5.9, 6.282], [1.889, 1.726, 8.354], [5.252, 8.116, 13.241], [4.656, 7.613, 8.463], [0.418, 7.139, 10.183], [1.297, 8.442, 10.796], [7.754, 3.773, 9.904], [2.177, 0.62, 5.678], [10.296, 10.442, 8.96], [6.044, 4.472, 11.793], [1.914, 1.03, 12.048], [7.786, 2.818, 12.57], [8.821, 9.131, 5.601], [3.919, 3.954, 6.03], [5.776, 3.847, 8.078], [0.394, 7.495, 5.932], [2.238, 0.575, 7.286], [6.264, 9.827, 5.418], [5.666, 10.462, 11.311], [7.304, 8.705, 6.046], [3.082, 1.789, 11.201], [0.949, 5.922, 9.216], [7.126, 4.419, 14.661], [8.804, 10.37, 9.552], [6.446, 5.967, 9.818], [5.481, 9.603, 12.645], [1.533, 4.242, 11.669], [7.601, 5.665, 6.128], [6.919, 4.729, 8.882], [8.577, 10.374, 11.174], [5.942, 7.8, 14.639], [7.612, 5.646, 7.75], [2.425, 6.294, 8.657], [9.173, 5.46, 5.681], [9.762, 0.878, 11.658], [2.057, 3.175, 7.669], [10.387, 9.056, 6.088], [0.816, 9.756, 10.011], [5.102, 0.3, 6.074], [5.581, 5.913, 11.164], [5.566, 8.991, 8.424], [2.846, 8.278, 10.328], [0.433, 1.548, 12.501], [7.688, 4.033, 11.531], [7.103, 7.134, 5.591], [5.957, 7.087, 12.162], [1.957, 2.213, 5.255], [0.604, 5.818, 15.794], [1.336, 4.87, 5.772], [5.574, 9.563, 9.953], [8.428, 9.504, 15.934], [2.941, 3.387, 11.568], [1.026, 4.616, 10.169], [2.862, 1.605, 9.62], [7.132, 0.598, 11.35], [5.053, 3.401, 18.024], [1.921, 9.556, 15.8], [8.692, 7.37, 19.529], [1.615, 7.585, 21.911], [5.395, 9.959, 16.75], [8.547, 4.832, 19.511], [8.614, 6.219, 23.386], [10.365, 4.92, 23.015], [5.117, 2.336, 21.914], [5.117, 6.216, 23.383], [10.409, 5.731, 19.328], [8.366, 2.096, 19.683], [1.619, 3.117, 18.062], [8.632, 8.454, 17.727], [6.863, 10.169, 23.013], [6.867, 4.923, 23.014], [1.561, 4.707, 19.671], [6.732, 0.834, 19.446], [6.863, 8.696, 21.621], [6.726, 7.316, 17.628], [1.614, 2.334, 21.915], [3.214, 4.364, 17.898], [1.613, 9.025, 23.436], [8.613, 0.967, 23.39], [4.953, 8.581, 18.157], [7.063, 0.497, 16.197], [10.363, 10.17, 23.014], [3.366, 3.446, 21.629], [10.365, 3.446, 21.627], [8.612, 9.026, 23.433], [5.118, 3.776, 23.44], [3.007, 9.551, 18.268], [1.598, 7.25, 19.541], [5.139, 7.346, 19.795], [5.121, 4.868, 19.464], [5.111, 0.967, 23.385], [10.365, 8.696, 21.624], [3.365, 8.697, 21.623], [8.729, 2.002, 16.312], [8.614, 7.584, 21.908], [3.249, 5.89, 19.324], [10.502, 9.119, 17.695], [5.114, 7.584, 21.909], [3.366, 4.92, 23.016], [1.444, 1.694, 16.726], [1.615, 6.215, 23.384], [9.847, 5.744, 14.791], [6.864, 5.979, 19.29], [1.669, 6.958, 15.307], [6.024, 1.183, 14.764], [1.763, 8.226, 17.254], [3.6, 7.106, 17.596], [8.616, 3.777, 23.44], [7.7, 9.978, 18.397], [10.362, 6.167, 21.428], [6.588, 1.921, 17.71], [8.615, 2.334, 21.915], [5.077, 2.119, 19.816], [1.614, 3.774, 23.443], [3.357, 0.918, 21.429], [6.864, 4.558, 17.668], [3.365, 6.169, 21.429], [10.36, 0.918, 21.43], [3.419, 0.711, 19.363], [5.114, 9.024, 23.437], [6.862, 0.918, 21.429], [8.401, 3.221, 18.057], [5.155, 10.036, 19.562], [1.612, 0.966, 23.388], [6.866, 6.168, 21.426], [6.867, 3.447, 21.626], [3.363, 10.172, 23.014], [5.916, 5.867, 15.713], [4.844, 3.765, 16.033], [5.564, 3.04, 13.699], [3.124, 3.973, 15.227], [1.403, 4.383, 15.848], [10.476, 0.298, 15.932], [8.646, 8.935, 11.87], [3.532, 0.647, 15.743], [9.128, 3.56, 14.231], [0.418, 3.196, 12.279], [10.513, 1.456, 14.039], [3.766, 1.783, 17.715], [9.639, 7.118, 12.605], [3.351, 2.397, 14.346], [0.211, 6.464, 17.284], [1.818, 1.95, 19.684], [10.274, 3.914, 17.964], [1.538, 5.541, 12.63], [3.918, 5.369, 14.292], [2.65, 6.617, 13.693]]}, "notes_on_the_results": {"known_limit": "Where our DFT code holds a lanthanide's 4f shell in the core, it uses pslibrary's PAW files with an added f projector. That projector was set by agreement with VASP, so a repeat in VASP isn't wholly independent. "}, "run_times": ["melt and quench of 2 cells with the learned potential PET-MAD, 64 runs (164 atoms): 3,313 to 5,301 s each on 4 vCPUs (AMD EPYC, Intel Xeon).", "r²SCAN relaxation in our DFT code, 128 runs (164 atoms): 157 to 1,051 s each on 16 vCPUs (AMD EPYC, Intel Xeon).", "HSE06 single point in our DFT code, 4 runs (164 atoms): 526 to 1,251 s each on 16 vCPUs (AMD EPYC, Intel Xeon)."]}